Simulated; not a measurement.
{"formula": "RbTl(BF4)2", "space_group": "R-3m", "property": "refractive index and optical absorption", "method": {"name": "r²SCAN with spin–orbit coupling, by independent particles, with the shift that would give HSE06's gap without the coupling, and without excitons, local fields or phonons", "program": "dft", "known_error": "In our tests it missed 15 measured gaps of compounds of Tl, Pb or Bi by 0.4 eV on average, mostly too low, and eight refractive indices were 4% too high."}, "notes": ["Each transition is smeared by 0.1 eV, which limits how well an onset is placed.", "In our tests on five halides of Tl or Pb, HSE06's gap with the coupling was 0.4 to 1.0 eV narrower than the measured one.", "The remaining notes are on the crystal's structure and ground state.", "Without spin–orbit coupling, the gap in r²SCAN of a halide of Tl or Pb is typically about 10% too narrow.", "With spin–orbit coupling a gap in r²SCAN is usually too narrow, so it needn't be nearer the real one than the gap without."], "values": {"refractive_index_at_long_wavelengths": 1.46, "electronic_permittivity": 2.14, "refractive_index_at_589_nm": 1.47, "birefringence_at_long_wavelengths": 0.001, "birefringence_at_589_nm": 0.002, "abbe_number": 59, "onset_of_direct_absorption_at_1_per_μm_eV": 7.25, "onset_above_band_gap_eV": 0.49, "onset_of_direct_absorption_at_10_per_μm_eV": 7.25, "direct_absorption_at_589_nm_per_μm": 0, "efficiency_of_an_ideal_solar_cell_0.5_μm_thick_by_direct_absorption_percent": 0.0}, "structure": {"cell": {"a": 5.317, "c": 22.977}, "sites": [["Rb", "3a", 0, 0, 0], ["Tl", "3b", 0, 0, 0.5], ["B", "6c", 0, 0, 0.2539], ["F", "6c", 0, 0, 0.315], ["F", "18h", 0.1435, 0.8565, 0.7665]], "relaxed_in": "r²SCAN", "starting_structure": "a calculated one, made by putting other elements into a structure from the Materials Project or the Crystallography Open Database and relaxing it with the learned potential PET-OMat"}, "ground_state": {"method": "r²SCAN", "program": "dft", "energy_above_hull_meV_per_atom": 11, "magnetic_order": "none"}, "notes_on_the_results": {"notes": ["Every transition is moved up by 0.74 eV, which without the coupling would make the least direct gap 7.63 eV, as in HSE06. The coupling narrows r²SCAN's least direct gap by 0.38 eV, to 6.51 eV, which the shift makes 7.25 eV. It narrows r²SCAN's band gap by 0.32 eV, and the same change turns the 7.08 eV in HSE06 into 6.76 eV.", "All polarisations reach 1 per μm together, at 7.25 eV.", "Up to 14 eV, the mean ε₂, smoothed by 0.1 eV, has 7 peaks, of which the lowest in energy and the most prominent are 3.6 at 7.3 eV, 2.9 at 8.5 eV, 2.1 at 9.2 eV and 1.2 at 10.4 eV.", "Without the coupling, by the same functional and shift, absorption would reach 1 per μm at 7.63 eV, which is 0.55 eV above its band gap of 7.08 eV; the spread between polarisations would be 0.20 eV; the index at 589 nm would be 1.47; the Abbe number would be 63.7; a film's efficiency would be 0.0%.", "The remaining notes are on the crystal's structure and ground state.", "The crystal's relaxation began in space group R-3 with 12 atoms in the primitive cell, and ended within 0.03 Å of the higher symmetry of space group R-3m."]}, "run_times": {"this_property": ["r²SCAN single point, 2 runs (12 atoms): 5 s (49 k-points) and 11 s (196 k-points) on 4 vCPUs (Intel Xeon).", "HSE06 single point with band energies (12 atoms, 32 k-points, bands at 1 k-point): 8 s on 16 vCPUs (Intel Xeon).", "r²SCAN+SOC single point with band energies (12 atoms, 49 k-points, with a search for the band edges over many further k-points): 10 s on 16 vCPUs (Intel Xeon).", "r²SCAN+SOC single point with independent-particle optics (12 atoms, 196 k-points, 5,292-point k-mesh for the optics, 174 bands): 13 min on 16 vCPUs (Intel Xeon).", "r²SCAN single point with independent-particle optics (12 atoms, 196 k-points, 5,292-point k-mesh for the optics, 87 bands): 60 s on 16 vCPUs (Intel Xeon).", "r²SCAN single point with independent-particle optics (12 atoms, 81 k-points, 87 bands, k·p interpolation between the k-points): 39 s on 4 vCPUs (Intel Xeon).", "Together these used 4.0 vCPU-hours."]}}